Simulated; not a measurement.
{"formula": "Sc6AsO12", "space_group": "R-3", "property": "magnetic moments under pressure", "method": {"name": "r²SCAN, from cells of slightly less and more volume with the shape and atoms relaxed, at 0 K", "program": "dft", "known_error": "In our tests of r²SCAN on three strongly magnetic metals, the net moment's fall with pressure was within 12% of the measured one in two of them, but three times too small in YFe₂, and in 29 crystals whose d ln m/d ln V was 1 or more, another meta-GGA found no magnetic order in half, and typically differed by a factor of two in the rest."}, "notes": ["The remaining notes are on the crystal's structure and ground state.", "r²SCAN can give a metal moments that are too large, or that the real one lacks, and can choose the wrong order."], "caution": "Some of these results are doubtful; see the notes after them.", "values": {"log_moment_slope_with_log_volume": 0.28, "hydrostatic_bulk_modulus_GPa": 180}, "structure": {"cell": {"a": 9.1, "c": 8.654}, "sites": [["Sc", "18f", 0.0471, 0.2598, 0.6485], ["As", "3a", 0, 0, 0], ["O", "18f", 0.0319, 0.2208, 0.3989], ["O", "18f", 0.0398, 0.1886, 0.8877]], "relaxed_in": "r²SCAN", "starting_structure": "a calculated one from the Alexandria database"}, "ground_state": {"method": "r²SCAN", "program": "dft", "energy_above_hull_meV_per_atom": 63, "magnetic_order": "ferromagnetic"}, "notes_on_the_results": {"notes": ["With 2% less and more volume (steps of 0.02 in ln V), and the shape and atoms relaxed, in the same magnetic order, the pressure changes by +3.94 and −3.27 GPa, which is a bulk modulus of 180 GPa. Each 1% of volume changes a by 0.33% and c by 0.33%.", "The integral of the spin density's size, which is 0.06 μB per atom, changes by −0.54% when squeezed and by +0.59% when stretched, so d ln m/d ln V is 0.28. The net moment doesn't change.", "Its elastic constants didn't settle whether the structure is mechanically stable, and these results are for it with its symmetry kept.", "The remaining notes are on the crystal's structure and ground state.", "The ground state's Fermi level lies about 0.1 eV below a gap of about 4.2 eV, with 1 hole between them for every 19 atoms. The crystal's carriers and moments are those of holes in its anions' p bands. A functional without exact exchange spreads such holes too far, and so can a hybrid on the same symmetric structure. A real crystal would probably trap them, on single anions or in bonds between two, and not be a magnetic metal."]}, "run_times": {"this_property": ["r²SCAN relaxation in a fixed cell, 5 runs (19 atoms, 540 k-points, spin-polarised): from 51 s (2 steps) to 73 s (6 steps) on 16 vCPUs (AMD EPYC), summing to 4.8 min."]}}